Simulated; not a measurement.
{"series": "A molecule breaks one of a surface atom's bonds (the proton's relay: none; the surface: Si₀.₅Ge₀.₅(100), with OH on each dimer's Si and H on its Ge, on alternate sides of the row; the site: 2; the bond: to *Ge (a back bond); the atom's end groups: (OH); the atom's bonds to the solid: 3)", "what_changes": "the etchant", "about": "These values are gathered from the members' own records, and the series may have further members that aren't given here. A pair of members is compared in the methods that have both. The methods disagree on it if two put it in opposite orders, each by more than any stated margin, and it's otherwise too close to tell if one is within that margin. Signs are counted likewise. A percentage is null where the mean size is within the margin. Agreement between methods doesn't show that they're right.", "quantities": [{"quantity": "the barrier from the lowest earlier minimum on the surface to the saddle, in eV", "methods_and_checks": [{"for": ["HBr", "HF", "H₂O"], "about": "Plane-wave PAW DFT on slabs in VASP 6.6.1, with no zero-point terms. A learned potential proposed the structures, r²SCAN+rVV10 converged them, and any other method is a single point on those. Where 17 saddles from the same search were set against experiments, mostly for small molecules on silicon and metals, r²SCAN+rVV10's energy from the gas was off by 0.38 eV on average (70% of their mean size), and too low in 16. Against seven measured activation energies of eliminations from silanes, halodisilanes and germanes in the gas, r²SCAN+rVV10 with zero-point terms was off by 0.18 eV on average (8%), and missed our mark on the changes between like reactions (0.28 eV off, or about 100% of their mean size). On those molecules ωB97M-V (7%) and CCSD(T) (5%) met our marks. The highest step of one atom's removal didn't predict the measured activation energies of eight whole etches of Si and SiO₂, and missed our mark. Three of those, all by halogens or their atoms, had a stage for which no path to a stable product was found, and the other five were off by 0.8 eV on average (about 80%). These checks, and any counts of repeated searches, are from calculations in our DFT code, another code. The quickest 26 of 28 steps that were searched afresh in both codes had the same sort of outcome, though in one a search found only a part of the path. Their r²SCAN+rVV10 barriers and other energies differed by a mean 0.018 eV (under 2%), and by at most 0.05 eV but for two reaction energies (0.13 and 0.28 eV), whose searches probably found different products. The other 2 weren't compared. RPBE has no dispersion term, so can put a state that dispersion binds, as it does a large adsorbed molecule, far too high. The methods' agreement is therefore also counted without it. A value “on a cluster” is a hybrid's on the slab, corrected to the named method on a cluster that is cut from it, and so isn't independent of that hybrid's."}, {"for": ["HCl"], "about": "Plane-wave PAW DFT on slabs in VASP 6.6.1, with no zero-point terms. A learned potential proposed the structures, r²SCAN+rVV10 converged them, and any other method is a single point on those. Where 17 saddles from the same search were set against experiments, mostly for small molecules on silicon and metals, r²SCAN+rVV10's energy from the gas was off by 0.38 eV on average (70% of their mean size), and too low in 16. Against seven measured activation energies of eliminations from silanes, halodisilanes and germanes in the gas, r²SCAN+rVV10 with zero-point terms was off by 0.18 eV on average (8%), and missed our mark on the changes between like reactions (0.28 eV off, or about 100% of their mean size). On those molecules ωB97M-V (7%) and CCSD(T) (5%) met our marks. The highest step of one atom's removal didn't predict the measured activation energies of eight whole etches of Si and SiO₂, and missed our mark. Three of those, all by halogens or their atoms, had a stage for which no path to a stable product was found, and the other five were off by 0.8 eV on average (about 80%). These checks, and any counts of repeated searches, are from calculations in our DFT code, another code. The quickest 26 of 28 steps that were searched afresh in both codes had the same sort of outcome, though in one a search found only a part of the path. Their r²SCAN+rVV10 barriers and other energies differed by a mean 0.018 eV (under 2%), and by at most 0.05 eV but for two reaction energies (0.13 and 0.28 eV), whose searches probably found different products. The other 2 weren't compared. RPBE has no dispersion term, so can put a state that dispersion binds, as it does a large adsorbed molecule, far too high. The methods' agreement is therefore also counted without it."}], "members": [{"member": "HBr", "note": "Its path reached no stable product."}, {"member": "HCl", "note": "No path was found."}, {"member": "HF", "note": "Its own record lists a doubt.", "r²SCAN+rVV10": 1.7, "HSE06-D3(BJ)": 1.89, "rev-vdW-DF2": 1.61, "RPBE": 1.67, "ωB97M-V on a cluster": 1.89}, {"member": "H₂O", "note": "Its own record lists a doubt.", "r²SCAN+rVV10": 1.54, "HSE06-D3(BJ)": 1.61, "rev-vdW-DF2": 1.48, "RPBE": 1.65, "ωB97M-V on a cluster": 1.6}], "agreement": {"margin": 0.03, "all methods but RPBE and ωB97M-V on a cluster": {"on_each_member's_sign": {"agree": 2, "disagree": 0}, "on_each_pair's_order": {"agree": 1, "disagree": 0}}, "all methods": {"on_each_member's_sign": {"agree": 2, "disagree": 0}, "on_each_pair's_order": {"agree": 0, "disagree": 0, "too_close_to_tell": 1}}, "HSE06-D3(BJ) against r²SCAN+rVV10": {"on_each_member's_sign": {"agree": 2, "disagree": 0}, "on_each_pair's_order": {"agree": 1, "disagree": 0}, "mean_difference": 0.13, "mean_absolute_difference_as_percent_of_the_mean_size": 8.0, "mean_absolute_difference_in_changes_between_members_as_percent_of_their_mean_size": 75.0}, "rev-vdW-DF2 against r²SCAN+rVV10": {"on_each_member's_sign": {"agree": 2, "disagree": 0}, "on_each_pair's_order": {"agree": 1, "disagree": 0}, "mean_difference": -0.075, "mean_absolute_difference_as_percent_of_the_mean_size": 4.6, "mean_absolute_difference_in_changes_between_members_as_percent_of_their_mean_size": 18.7}, "RPBE against r²SCAN+rVV10": {"on_each_member's_sign": {"agree": 2, "disagree": 0}, "on_each_pair's_order": {"agree": 0, "disagree": 0, "too_close_to_tell": 1}, "mean_difference": 0.04, "mean_absolute_difference_as_percent_of_the_mean_size": 4.3, "mean_absolute_difference_in_changes_between_members_as_percent_of_their_mean_size": 87.5}, "ωB97M-V on a cluster against r²SCAN+rVV10": {"on_each_member's_sign": {"agree": 2, "disagree": 0}, "on_each_pair's_order": {"agree": 1, "disagree": 0}, "mean_difference": 0.125, "mean_absolute_difference_as_percent_of_the_mean_size": 7.7, "mean_absolute_difference_in_changes_between_members_as_percent_of_their_mean_size": 81.2}}}, {"quantity": "the largest rise on the whole way from the reactants to the products, any desorption included, in eV", "methods_and_checks": [{"for": ["HBr", "HF", "H₂O"], "about": "Plane-wave PAW DFT on slabs in VASP 6.6.1, with no zero-point terms. A learned potential proposed the structures, r²SCAN+rVV10 converged them, and any other method is a single point on those. Where 17 saddles from the same search were set against experiments, mostly for small molecules on silicon and metals, r²SCAN+rVV10's energy from the gas was off by 0.38 eV on average (70% of their mean size), and too low in 16. Against seven measured activation energies of eliminations from silanes, halodisilanes and germanes in the gas, r²SCAN+rVV10 with zero-point terms was off by 0.18 eV on average (8%), and missed our mark on the changes between like reactions (0.28 eV off, or about 100% of their mean size). On those molecules ωB97M-V (7%) and CCSD(T) (5%) met our marks. The highest step of one atom's removal didn't predict the measured activation energies of eight whole etches of Si and SiO₂, and missed our mark. Three of those, all by halogens or their atoms, had a stage for which no path to a stable product was found, and the other five were off by 0.8 eV on average (about 80%). These checks, and any counts of repeated searches, are from calculations in our DFT code, another code. The quickest 26 of 28 steps that were searched afresh in both codes had the same sort of outcome, though in one a search found only a part of the path. Their r²SCAN+rVV10 barriers and other energies differed by a mean 0.018 eV (under 2%), and by at most 0.05 eV but for two reaction energies (0.13 and 0.28 eV), whose searches probably found different products. The other 2 weren't compared. RPBE has no dispersion term, so can put a state that dispersion binds, as it does a large adsorbed molecule, far too high. The methods' agreement is therefore also counted without it. A value “on a cluster” is a hybrid's on the slab, corrected to the named method on a cluster that is cut from it, and so isn't independent of that hybrid's."}, {"for": ["HCl"], "about": "Plane-wave PAW DFT on slabs in VASP 6.6.1, with no zero-point terms. A learned potential proposed the structures, r²SCAN+rVV10 converged them, and any other method is a single point on those. Where 17 saddles from the same search were set against experiments, mostly for small molecules on silicon and metals, r²SCAN+rVV10's energy from the gas was off by 0.38 eV on average (70% of their mean size), and too low in 16. Against seven measured activation energies of eliminations from silanes, halodisilanes and germanes in the gas, r²SCAN+rVV10 with zero-point terms was off by 0.18 eV on average (8%), and missed our mark on the changes between like reactions (0.28 eV off, or about 100% of their mean size). On those molecules ωB97M-V (7%) and CCSD(T) (5%) met our marks. The highest step of one atom's removal didn't predict the measured activation energies of eight whole etches of Si and SiO₂, and missed our mark. Three of those, all by halogens or their atoms, had a stage for which no path to a stable product was found, and the other five were off by 0.8 eV on average (about 80%). These checks, and any counts of repeated searches, are from calculations in our DFT code, another code. The quickest 26 of 28 steps that were searched afresh in both codes had the same sort of outcome, though in one a search found only a part of the path. Their r²SCAN+rVV10 barriers and other energies differed by a mean 0.018 eV (under 2%), and by at most 0.05 eV but for two reaction energies (0.13 and 0.28 eV), whose searches probably found different products. The other 2 weren't compared. RPBE has no dispersion term, so can put a state that dispersion binds, as it does a large adsorbed molecule, far too high. The methods' agreement is therefore also counted without it."}], "members": [{"member": "HBr", "note": "Its path reached no stable product."}, {"member": "HCl", "note": "No path was found."}, {"member": "HF", "note": "Its own record lists a doubt.", "r²SCAN+rVV10": 1.7, "HSE06-D3(BJ)": 1.89, "rev-vdW-DF2": 1.61, "RPBE": 1.67, "ωB97M-V on a cluster": 1.89}, {"member": "H₂O", "note": "Its own record lists a doubt.", "r²SCAN+rVV10": 1.54, "HSE06-D3(BJ)": 1.61, "rev-vdW-DF2": 1.48, "RPBE": 1.65, "ωB97M-V on a cluster": 1.6}], "agreement": {"margin": 0.03, "all methods but RPBE and ωB97M-V on a cluster": {"on_each_member's_sign": {"agree": 2, "disagree": 0}, "on_each_pair's_order": {"agree": 1, "disagree": 0}}, "all methods": {"on_each_member's_sign": {"agree": 2, "disagree": 0}, "on_each_pair's_order": {"agree": 0, "disagree": 0, "too_close_to_tell": 1}}, "HSE06-D3(BJ) against r²SCAN+rVV10": {"on_each_member's_sign": {"agree": 2, "disagree": 0}, "on_each_pair's_order": {"agree": 1, "disagree": 0}, "mean_difference": 0.13, "mean_absolute_difference_as_percent_of_the_mean_size": 8.0, "mean_absolute_difference_in_changes_between_members_as_percent_of_their_mean_size": 75.0}, "rev-vdW-DF2 against r²SCAN+rVV10": {"on_each_member's_sign": {"agree": 2, "disagree": 0}, "on_each_pair's_order": {"agree": 1, "disagree": 0}, "mean_difference": -0.075, "mean_absolute_difference_as_percent_of_the_mean_size": 4.6, "mean_absolute_difference_in_changes_between_members_as_percent_of_their_mean_size": 18.7}, "RPBE against r²SCAN+rVV10": {"on_each_member's_sign": {"agree": 2, "disagree": 0}, "on_each_pair's_order": {"agree": 0, "disagree": 0, "too_close_to_tell": 1}, "mean_difference": 0.04, "mean_absolute_difference_as_percent_of_the_mean_size": 4.3, "mean_absolute_difference_in_changes_between_members_as_percent_of_their_mean_size": 87.5}, "ωB97M-V on a cluster against r²SCAN+rVV10": {"on_each_member's_sign": {"agree": 2, "disagree": 0}, "on_each_pair's_order": {"agree": 1, "disagree": 0}, "mean_difference": 0.125, "mean_absolute_difference_as_percent_of_the_mean_size": 7.7, "mean_absolute_difference_in_changes_between_members_as_percent_of_their_mean_size": 81.2}}}, {"quantity": "the saddle's energy from the gas, in eV", "methods_and_checks": [{"for": ["HBr", "HF", "H₂O"], "about": "Plane-wave PAW DFT on slabs in VASP 6.6.1, with no zero-point terms. A learned potential proposed the structures, r²SCAN+rVV10 converged them, and any other method is a single point on those. Where 17 saddles from the same search were set against experiments, mostly for small molecules on silicon and metals, r²SCAN+rVV10's energy from the gas was off by 0.38 eV on average (70% of their mean size), and too low in 16. Against seven measured activation energies of eliminations from silanes, halodisilanes and germanes in the gas, r²SCAN+rVV10 with zero-point terms was off by 0.18 eV on average (8%), and missed our mark on the changes between like reactions (0.28 eV off, or about 100% of their mean size). On those molecules ωB97M-V (7%) and CCSD(T) (5%) met our marks. The highest step of one atom's removal didn't predict the measured activation energies of eight whole etches of Si and SiO₂, and missed our mark. Three of those, all by halogens or their atoms, had a stage for which no path to a stable product was found, and the other five were off by 0.8 eV on average (about 80%). These checks, and any counts of repeated searches, are from calculations in our DFT code, another code. The quickest 26 of 28 steps that were searched afresh in both codes had the same sort of outcome, though in one a search found only a part of the path. Their r²SCAN+rVV10 barriers and other energies differed by a mean 0.018 eV (under 2%), and by at most 0.05 eV but for two reaction energies (0.13 and 0.28 eV), whose searches probably found different products. The other 2 weren't compared. RPBE has no dispersion term, so can put a state that dispersion binds, as it does a large adsorbed molecule, far too high. The methods' agreement is therefore also counted without it. A value “on a cluster” is a hybrid's on the slab, corrected to the named method on a cluster that is cut from it, and so isn't independent of that hybrid's."}, {"for": ["HCl"], "about": "Plane-wave PAW DFT on slabs in VASP 6.6.1, with no zero-point terms. A learned potential proposed the structures, r²SCAN+rVV10 converged them, and any other method is a single point on those. Where 17 saddles from the same search were set against experiments, mostly for small molecules on silicon and metals, r²SCAN+rVV10's energy from the gas was off by 0.38 eV on average (70% of their mean size), and too low in 16. Against seven measured activation energies of eliminations from silanes, halodisilanes and germanes in the gas, r²SCAN+rVV10 with zero-point terms was off by 0.18 eV on average (8%), and missed our mark on the changes between like reactions (0.28 eV off, or about 100% of their mean size). On those molecules ωB97M-V (7%) and CCSD(T) (5%) met our marks. The highest step of one atom's removal didn't predict the measured activation energies of eight whole etches of Si and SiO₂, and missed our mark. Three of those, all by halogens or their atoms, had a stage for which no path to a stable product was found, and the other five were off by 0.8 eV on average (about 80%). These checks, and any counts of repeated searches, are from calculations in our DFT code, another code. The quickest 26 of 28 steps that were searched afresh in both codes had the same sort of outcome, though in one a search found only a part of the path. Their r²SCAN+rVV10 barriers and other energies differed by a mean 0.018 eV (under 2%), and by at most 0.05 eV but for two reaction energies (0.13 and 0.28 eV), whose searches probably found different products. The other 2 weren't compared. RPBE has no dispersion term, so can put a state that dispersion binds, as it does a large adsorbed molecule, far too high. The methods' agreement is therefore also counted without it."}], "members": [{"member": "HBr", "note": "Its path reached no stable product."}, {"member": "HCl", "note": "No path was found."}, {"member": "HF", "note": "Its own record lists a doubt.", "r²SCAN+rVV10": 0.98, "HSE06-D3(BJ)": 1.23, "rev-vdW-DF2": 0.93, "RPBE": 1.35, "ωB97M-V on a cluster": 1.26}, {"member": "H₂O", "note": "Its own record lists a doubt.", "r²SCAN+rVV10": 0.84, "HSE06-D3(BJ)": 0.96, "rev-vdW-DF2": 0.82, "RPBE": 1.39, "ωB97M-V on a cluster": 0.97}], "agreement": {"margin": 0.03, "all methods but RPBE and ωB97M-V on a cluster": {"on_each_member's_sign": {"agree": 2, "disagree": 0}, "on_each_pair's_order": {"agree": 1, "disagree": 0}}, "all methods": {"on_each_member's_sign": {"agree": 2, "disagree": 0}, "on_each_pair's_order": {"agree": 0, "disagree": 1}}, "HSE06-D3(BJ) against r²SCAN+rVV10": {"on_each_member's_sign": {"agree": 2, "disagree": 0}, "on_each_pair's_order": {"agree": 1, "disagree": 0}, "mean_difference": 0.185, "mean_absolute_difference_as_percent_of_the_mean_size": 20.3, "mean_absolute_difference_in_changes_between_members_as_percent_of_their_mean_size": 92.9}, "rev-vdW-DF2 against r²SCAN+rVV10": {"on_each_member's_sign": {"agree": 2, "disagree": 0}, "on_each_pair's_order": {"agree": 1, "disagree": 0}, "mean_difference": -0.035, "mean_absolute_difference_as_percent_of_the_mean_size": 3.8, "mean_absolute_difference_in_changes_between_members_as_percent_of_their_mean_size": 21.4}, "RPBE against r²SCAN+rVV10": {"on_each_member's_sign": {"agree": 2, "disagree": 0}, "on_each_pair's_order": {"agree": 0, "disagree": 1}, "mean_difference": 0.46, "mean_absolute_difference_as_percent_of_the_mean_size": 50.5, "mean_absolute_difference_in_changes_between_members_as_percent_of_their_mean_size": 128.6}, "ωB97M-V on a cluster against r²SCAN+rVV10": {"on_each_member's_sign": {"agree": 2, "disagree": 0}, "on_each_pair's_order": {"agree": 1, "disagree": 0}, "mean_difference": 0.205, "mean_absolute_difference_as_percent_of_the_mean_size": 22.5, "mean_absolute_difference_in_changes_between_members_as_percent_of_their_mean_size": 107.1}}}, {"quantity": "the adsorption energy, in eV", "methods_and_checks": [{"for": ["HBr", "HF", "H₂O"], "about": "Plane-wave PAW DFT on slabs in VASP 6.6.1, with no zero-point terms. A learned potential proposed the structures, r²SCAN+rVV10 converged them, and any other method is a single point on those. Where 17 saddles from the same search were set against experiments, mostly for small molecules on silicon and metals, r²SCAN+rVV10's energy from the gas was off by 0.38 eV on average (70% of their mean size), and too low in 16. Against seven measured activation energies of eliminations from silanes, halodisilanes and germanes in the gas, r²SCAN+rVV10 with zero-point terms was off by 0.18 eV on average (8%), and missed our mark on the changes between like reactions (0.28 eV off, or about 100% of their mean size). On those molecules ωB97M-V (7%) and CCSD(T) (5%) met our marks. The highest step of one atom's removal didn't predict the measured activation energies of eight whole etches of Si and SiO₂, and missed our mark. Three of those, all by halogens or their atoms, had a stage for which no path to a stable product was found, and the other five were off by 0.8 eV on average (about 80%). These checks, and any counts of repeated searches, are from calculations in our DFT code, another code. The quickest 26 of 28 steps that were searched afresh in both codes had the same sort of outcome, though in one a search found only a part of the path. Their r²SCAN+rVV10 barriers and other energies differed by a mean 0.018 eV (under 2%), and by at most 0.05 eV but for two reaction energies (0.13 and 0.28 eV), whose searches probably found different products. The other 2 weren't compared. RPBE has no dispersion term, so can put a state that dispersion binds, as it does a large adsorbed molecule, far too high. The methods' agreement is therefore also counted without it. A value “on a cluster” is a hybrid's on the slab, corrected to the named method on a cluster that is cut from it, and so isn't independent of that hybrid's."}, {"for": ["HCl"], "about": "Plane-wave PAW DFT on slabs in VASP 6.6.1, with no zero-point terms. A learned potential proposed the structures, r²SCAN+rVV10 converged them, and any other method is a single point on those. Where 17 saddles from the same search were set against experiments, mostly for small molecules on silicon and metals, r²SCAN+rVV10's energy from the gas was off by 0.38 eV on average (70% of their mean size), and too low in 16. Against seven measured activation energies of eliminations from silanes, halodisilanes and germanes in the gas, r²SCAN+rVV10 with zero-point terms was off by 0.18 eV on average (8%), and missed our mark on the changes between like reactions (0.28 eV off, or about 100% of their mean size). On those molecules ωB97M-V (7%) and CCSD(T) (5%) met our marks. The highest step of one atom's removal didn't predict the measured activation energies of eight whole etches of Si and SiO₂, and missed our mark. Three of those, all by halogens or their atoms, had a stage for which no path to a stable product was found, and the other five were off by 0.8 eV on average (about 80%). These checks, and any counts of repeated searches, are from calculations in our DFT code, another code. The quickest 26 of 28 steps that were searched afresh in both codes had the same sort of outcome, though in one a search found only a part of the path. Their r²SCAN+rVV10 barriers and other energies differed by a mean 0.018 eV (under 2%), and by at most 0.05 eV but for two reaction energies (0.13 and 0.28 eV), whose searches probably found different products. The other 2 weren't compared. RPBE has no dispersion term, so can put a state that dispersion binds, as it does a large adsorbed molecule, far too high. The methods' agreement is therefore also counted without it."}], "members": [{"member": "HBr", "note": "Its own record lists a doubt.", "r²SCAN+rVV10": -0.48, "HSE06-D3(BJ)": -0.52, "rev-vdW-DF2": -0.48, "RPBE": -0.11, "ωB97M-V on a cluster": -0.43}, {"member": "HCl", "note": "Its own record lists a doubt.", "r²SCAN+rVV10": -0.5, "HSE06-D3(BJ)": -0.51, "rev-vdW-DF2": -0.49, "RPBE": -0.15}, {"member": "HF", "note": "Its own record lists a doubt.", "r²SCAN+rVV10": -0.72, "HSE06-D3(BJ)": -0.65, "rev-vdW-DF2": -0.67, "RPBE": -0.32, "ωB97M-V on a cluster": -0.63}, {"member": "H₂O", "note": "Its own record lists a doubt.", "r²SCAN+rVV10": -0.7, "HSE06-D3(BJ)": -0.65, "rev-vdW-DF2": -0.66, "RPBE": -0.26, "ωB97M-V on a cluster": -0.63}], "agreement": {"margin": 0.03, "all methods but RPBE and ωB97M-V on a cluster": {"on_each_member's_sign": {"agree": 4, "disagree": 0}, "on_each_pair's_order": {"agree": 4, "disagree": 0, "too_close_to_tell": 2}}, "all methods": {"on_each_member's_sign": {"agree": 4, "disagree": 0}, "on_each_pair's_order": {"agree": 4, "disagree": 0, "too_close_to_tell": 2}}, "HSE06-D3(BJ) against r²SCAN+rVV10": {"on_each_member's_sign": {"agree": 4, "disagree": 0}, "on_each_pair's_order": {"agree": 4, "disagree": 0, "too_close_to_tell": 2}, "mean_difference": 0.0175, "mean_absolute_difference_as_percent_of_the_mean_size": 7.1, "mean_absolute_difference_in_changes_between_members_as_percent_of_their_mean_size": 42.4}, "rev-vdW-DF2 against r²SCAN+rVV10": {"on_each_member's_sign": {"agree": 4, "disagree": 0}, "on_each_pair's_order": {"agree": 4, "disagree": 0, "too_close_to_tell": 2}, "mean_difference": 0.025, "mean_absolute_difference_as_percent_of_the_mean_size": 4.2, "mean_absolute_difference_in_changes_between_members_as_percent_of_their_mean_size": 19.6}, "RPBE against r²SCAN+rVV10": {"on_each_member's_sign": {"agree": 4, "disagree": 0}, "on_each_pair's_order": {"agree": 4, "disagree": 0, "too_close_to_tell": 2}, "mean_difference": 0.39, "mean_absolute_difference_as_percent_of_the_mean_size": 65.0, "mean_absolute_difference_in_changes_between_members_as_percent_of_their_mean_size": 32.6}, "ωB97M-V on a cluster against r²SCAN+rVV10": {"on_each_member's_sign": {"agree": 3, "disagree": 0}, "on_each_pair's_order": {"agree": 2, "disagree": 0, "too_close_to_tell": 1}, "mean_difference": 0.07, "mean_absolute_difference_as_percent_of_the_mean_size": 11.1, "mean_absolute_difference_in_changes_between_members_as_percent_of_their_mean_size": 16.7}}}, {"quantity": "the reaction energy, in eV", "methods_and_checks": [{"for": ["HBr", "HF", "H₂O"], "about": "Plane-wave PAW DFT on slabs in VASP 6.6.1, with no zero-point terms. A learned potential proposed the structures, r²SCAN+rVV10 converged them, and any other method is a single point on those. Where 17 saddles from the same search were set against experiments, mostly for small molecules on silicon and metals, r²SCAN+rVV10's energy from the gas was off by 0.38 eV on average (70% of their mean size), and too low in 16. Against seven measured activation energies of eliminations from silanes, halodisilanes and germanes in the gas, r²SCAN+rVV10 with zero-point terms was off by 0.18 eV on average (8%), and missed our mark on the changes between like reactions (0.28 eV off, or about 100% of their mean size). On those molecules ωB97M-V (7%) and CCSD(T) (5%) met our marks. The highest step of one atom's removal didn't predict the measured activation energies of eight whole etches of Si and SiO₂, and missed our mark. Three of those, all by halogens or their atoms, had a stage for which no path to a stable product was found, and the other five were off by 0.8 eV on average (about 80%). These checks, and any counts of repeated searches, are from calculations in our DFT code, another code. The quickest 26 of 28 steps that were searched afresh in both codes had the same sort of outcome, though in one a search found only a part of the path. Their r²SCAN+rVV10 barriers and other energies differed by a mean 0.018 eV (under 2%), and by at most 0.05 eV but for two reaction energies (0.13 and 0.28 eV), whose searches probably found different products. The other 2 weren't compared. RPBE has no dispersion term, so can put a state that dispersion binds, as it does a large adsorbed molecule, far too high. The methods' agreement is therefore also counted without it. A value “on a cluster” is a hybrid's on the slab, corrected to the named method on a cluster that is cut from it, and so isn't independent of that hybrid's."}, {"for": ["HCl"], "about": "Plane-wave PAW DFT on slabs in VASP 6.6.1, with no zero-point terms. A learned potential proposed the structures, r²SCAN+rVV10 converged them, and any other method is a single point on those. Where 17 saddles from the same search were set against experiments, mostly for small molecules on silicon and metals, r²SCAN+rVV10's energy from the gas was off by 0.38 eV on average (70% of their mean size), and too low in 16. Against seven measured activation energies of eliminations from silanes, halodisilanes and germanes in the gas, r²SCAN+rVV10 with zero-point terms was off by 0.18 eV on average (8%), and missed our mark on the changes between like reactions (0.28 eV off, or about 100% of their mean size). On those molecules ωB97M-V (7%) and CCSD(T) (5%) met our marks. The highest step of one atom's removal didn't predict the measured activation energies of eight whole etches of Si and SiO₂, and missed our mark. Three of those, all by halogens or their atoms, had a stage for which no path to a stable product was found, and the other five were off by 0.8 eV on average (about 80%). These checks, and any counts of repeated searches, are from calculations in our DFT code, another code. The quickest 26 of 28 steps that were searched afresh in both codes had the same sort of outcome, though in one a search found only a part of the path. Their r²SCAN+rVV10 barriers and other energies differed by a mean 0.018 eV (under 2%), and by at most 0.05 eV but for two reaction energies (0.13 and 0.28 eV), whose searches probably found different products. The other 2 weren't compared. RPBE has no dispersion term, so can put a state that dispersion binds, as it does a large adsorbed molecule, far too high. The methods' agreement is therefore also counted without it."}], "members": [{"member": "HBr", "note": "Its path reached no stable product."}, {"member": "HCl", "note": "Its own record lists a doubt.", "r²SCAN+rVV10": -0.4, "HSE06-D3(BJ)": -0.32, "rev-vdW-DF2": -0.33, "RPBE": 0.22}, {"member": "HF", "note": "Its own record lists a doubt.", "r²SCAN+rVV10": -0.79, "HSE06-D3(BJ)": -0.57, "rev-vdW-DF2": -0.62, "RPBE": -0.19, "ωB97M-V on a cluster": -0.76}, {"member": "H₂O", "note": "Its own record lists a doubt. It's to the lowest product found. The path's own is -0.34 eV in r²SCAN+rVV10.", "r²SCAN+rVV10": -0.42, "HSE06-D3(BJ)": -0.23, "rev-vdW-DF2": -0.28, "RPBE": 0.23}], "agreement": {"margin": 0.03, "all methods but RPBE and ωB97M-V on a cluster": {"on_each_member's_sign": {"agree": 3, "disagree": 0}, "on_each_pair's_order": {"agree": 2, "disagree": 0, "too_close_to_tell": 1}}, "all methods": {"on_each_member's_sign": {"agree": 1, "disagree": 2}, "on_each_pair's_order": {"agree": 2, "disagree": 0, "too_close_to_tell": 1}}, "HSE06-D3(BJ) against r²SCAN+rVV10": {"on_each_member's_sign": {"agree": 3, "disagree": 0}, "on_each_pair's_order": {"agree": 2, "disagree": 0, "too_close_to_tell": 1}, "mean_difference": 0.163, "mean_absolute_difference_as_percent_of_the_mean_size": 30.4, "mean_absolute_difference_in_changes_between_members_as_percent_of_their_mean_size": 35.9}, "rev-vdW-DF2 against r²SCAN+rVV10": {"on_each_member's_sign": {"agree": 3, "disagree": 0}, "on_each_pair's_order": {"agree": 2, "disagree": 0, "too_close_to_tell": 1}, "mean_difference": 0.127, "mean_absolute_difference_as_percent_of_the_mean_size": 23.6, "mean_absolute_difference_in_changes_between_members_as_percent_of_their_mean_size": 25.6}, "RPBE against r²SCAN+rVV10": {"on_each_member's_sign": {"agree": 1, "disagree": 2}, "on_each_pair's_order": {"agree": 2, "disagree": 0, "too_close_to_tell": 1}, "mean_difference": 0.623, "mean_absolute_difference_as_percent_of_the_mean_size": 116.1, "mean_absolute_difference_in_changes_between_members_as_percent_of_their_mean_size": 12.8}}}]}